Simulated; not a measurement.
{"formula": "Sc3TeS", "space_group": "P2_1/m", "property": "orbital make-up of the electronic states", "method": {"name": "r²SCAN, with Löwdin's projections of the states", "program": "our DFT code", "known_error": "In our tests on 61 crystals, our DFT code and VASP agreed within 0.05 eV on a centre and 1 point on a share nine times in ten, but another choice of orbitals often changes a share by 10 to 60% of itself, and typically moves a centre by 0.1 eV, or by 0.3 for an early metal's d and 0.7 for a metal's p."}, "notes": ["Our DFT code projects the states on free atoms' orbitals, made orthogonal by Löwdin's method, and our own script averages over energy, so counts and shares are approximate.", "A shell's centre is the mean energy of the middle 80% of its filled states, over all its element's atoms, and its marks are the means around their 10% and 90% points. Its count includes its share of the bonds, so a formally empty shell has one too.", "Energies are from the Fermi level, and states are counted down to −17 eV. A shell may have gaps between its marks, so its centre is a mean and needn't be a level. Weight in a distant band can pull a mark far out, and the centre too.", "Densities of states are of both spins, and are converged to about 5%, except beside narrow peaks and in dips. Those at the Fermi level are averaged over about 0.1 eV, so beside a steep edge they take in its tail.", "The rest of the states lies in shells that aren't named, such as most elements' outer s, or in no orbital, as between the atoms. Most metals' empty p shells aren't projected on, so their neighbours' counts and shares take in part of that weight.", "The d shell of Sc is wide enough to take in part of the neighbours' states, so its weight in the filled states and at the Fermi level can be too high.", "These states are calculated without spin–orbit coupling, which would split Te 5p."], "structure": {"cell": {"a": 6.282, "b": 3.847, "c": 8.806, "beta": 94.4}, "sites": [["Sc", "2e", 0.0145, 0.25, 0.1626], ["Sc", "2e", 0.1998, 0.25, 0.5856], ["Sc", "2e", 0.5209, 0.25, 0.1567], ["Te", "2e", 0.7088, 0.25, 0.6597], ["S", "2e", 0.2373, 0.25, 0.9231]], "relaxed_in": "r²SCAN", "starting_structure": "a calculated one from the Alexandria database"}, "values": {"filled_shells": {"Sc 3d": {"electrons_per_atom": 2.1, "centre_eV": -1.99, "lower_mark_eV": -7.1, "upper_mark_eV": -0.2}, "Te 5s": {"electrons_per_atom": 1.7, "centre_eV": -12.77, "lower_mark_eV": -13.2, "upper_mark_eV": -11.7}, "Te 5p": {"electrons_per_atom": 4.6, "centre_eV": -4.46, "lower_mark_eV": -6.0, "upper_mark_eV": -3.2}, "S 3p": {"electrons_per_atom": 4.7, "centre_eV": -5.75, "lower_mark_eV": -6.6, "upper_mark_eV": -4.7}}, "states_at_the_fermi_level_per_eV_per_atom": 0.65, "mean_states_per_eV_per_atom_in_ranges_from_the_fermi_level": {"−1.5 to 0 eV": 0.66, "−0.3 to 0 eV": 0.87, "0 to 0.3 eV": 0.56, "0 to 1.5 eV": 0.88}, "shares_at_the_fermi_level_percent": {"Sc 3d": 88, "Te 5p": 1, "S 3p": 1, "the rest": 10}, "states_at_the_fermi_level_per_eV_per_atom_of_its_element": {"Sc 3d": 0.95, "Te 5s": 0.004, "Te 5p": 0.039, "S 3p": 0.036}}, "ground_state": {"method": "r²SCAN", "program": "our DFT code", "energy_above_hull_meV_per_atom": 94, "magnetic_order": "none"}, "notes_on_the_results": {"notes": ["Within 1.5 eV of the Fermi level the density of states, per eV and atom and averaged over about 0.1 eV, is highest (1.44) at the upper end of that range. Within 1.5 eV of the Fermi level it is lowest (0.044) at the lower end of that range."]}, "run_times": {"this_property": ["Our DFT code, r²SCAN single point with density of states (10 atoms, 216 k-points, 1,496-point k-mesh for the density of states): 37 s on 16 vCPUs (AMD EPYC)."]}}